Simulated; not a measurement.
{"formula": "C5H6N6", "space_group": "P2/c", "property": "spin–orbit splittings at the band edges", "method": {"name": "r²SCAN with spin–orbit coupling", "program": "dft", "known_error": "In our tests on 11 semiconductors with no atom heavier than tellurium, r²SCAN's split-off energies were typically 5% under the measured ones (in Carrier and Wei, arXiv:cond-mat/0403409), while its gaps are usually too narrow, and its spin splittings have had only one test against measurement (Sakano et al., arXiv:1205.3005)."}, "notes": ["The bands, and so the gap, were made self-consistent with spin–orbit coupling, with no atom moved.", "The crystal has an inversion, which with time reversal keeps every level twofold, so no band's spins are split.", "Coordinates of k are in the reciprocal axes of the conventional cell.", "The remaining notes are on the crystal's structure and ground state.", "In a crystal of molecules, the gap in r²SCAN+rVV10 was typically 35 to 45% narrower than by G₀W₀ in our tests."], "values": {"r²SCAN_gap_without_the_coupling_eV": 5.02, "r²SCAN_gap_with_the_coupling_eV": 5.02, "valence_top_at": "zone-boundary point k = (0.5, 0.5, 0)", "conduction_bottom_at": "zone-boundary point k = (0.5, 0.5, 0)", "valence_spin_splitting_meV": 0, "valence_spin_splitting_coefficient_α_eV_Å": 0, "conduction_spin_splitting_meV": 0, "conduction_spin_splitting_coefficient_α_eV_Å": 0}, "structure": {"cell": {"a": 12.353, "b": 4.066, "c": 16.006, "beta": 127.56}, "sites": [["C", "2e", 0, 0.0489, 0.25], ["C", "2f", 0.5, 0.7072, 0.25], ["C", "4g", 0.125, 0.4385, 0.653], ["C", "4g", 0.2107, 0.3464, 0.3005], ["C", "4g", 0.2826, 0.2184, 0.0358], ["C", "4g", 0.4645, 0.032, 0.5926], ["H", "4g", 0.0693, 0.1031, 0.8192], ["H", "4g", 0.115, 0.2937, 0.5921], ["H", "4g", 0.1935, 0.3745, 0.9883], ["H", "4g", 0.2769, 0.2648, 0.3815], ["H", "4g", 0.4251, 0.4408, 0.7482], ["H", "4g", 0.4462, 0.1382, 0.8946], ["N", "4g", 0.0229, 0.386, 0.1357], ["N", "4g", 0.0802, 0.2475, 0.2315], ["N", "4g", 0.2423, 0.454, 0.7534], ["N", "4g", 0.3124, 0.0663, 0.1204], ["N", "4g", 0.3728, 0.1651, 0.0148], ["N", "4g", 0.4297, 0.0929, 0.656]], "relaxed_in": "r²SCAN+rVV10", "starting_structure": "a measured one from the Crystallography Open Database"}, "ground_state": {"method": "r²SCAN+rVV10", "program": "dft", "energy_above_hull_meV_per_atom": 254, "magnetic_order": "none"}, "notes_on_the_results": {"notes": ["Without the coupling, neither edge is a threefold level that lies clear of the other bands, so no split-off energy is given.", "The remaining notes are on the crystal's structure and ground state.", "Its volume ends 5% smaller than in the measured structure from which it began. The calculation leaves out thermal and zero-point expansion."]}, "run_times": {"this_property": ["r²SCAN single point, 2 runs (68 atoms): 7 s (18 k-points) and 37 s (60 k-points) on 16 vCPUs.", "r²SCAN single point with band energies, 2 runs (68 atoms, 18 k-points): 10 s (bands at 5 k-points) and 28 s (bands at 67 k-points) on 16 vCPUs (Intel Xeon).", "r²SCAN+SOC single point with band energies (68 atoms, 18 k-points, with a search for the band edges over many further k-points): 30 s on 16 vCPUs (Intel Xeon).", "Together these used 30 vCPU-minutes."]}}